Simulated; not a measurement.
{"material": "amorphous SiO₂/largely crystalline HfO₂ with an oxide layer of 75% Sn and 25% Sr", "family": "dipole layers between amorphous silica and largely crystalline hafnia", "design": {"dopant": "Sr", "codopant": "Sn", "share": 75}, "added_cations_1e14_per_cm2": {"Sn": 5.44, "Sr": 1.81}, "method": "Learned potentials made this structure. NEP89 quenched the two films, and PET-MAD relaxed them, and then, with every mass set to 25 u, melted the middle of the stack at 5000 K, held it at 3200 K for 4.5 ps, cooled it to 1400 K in 9 ps and then to 100 K, and relaxed it. r²SCAN at 500 eV (PAW, Γ point, dipole correction) then relaxed it for up to 12 steps, towards 0.12 eV/Å. Atoms tagged 0 stayed where the potentials put them, and those tagged 2 moved as one body. The undoped stacks' and crystalline oxides' values were calculated beforehand in the DFT code, with the same PAW files. A threshold shift is the vacuum step of a blank, which is the same stack with a layer of HfO₂, less this stack's.", "check_against_measurements": "This method missed its check: for six elements, differences between mean shifts were 0.32 V off, where 0.25 was allowed and predicting no change gives 0.44. That supports a large change's direction, and not its size. The other quantities are unchecked. No measured shift was compared for Sn. Measured with Sr alone, in other stacks: the most negative of five caps of unknown dose (Kirsch et al., Applied Physics Letters, 2008), whose shifts were 0.25 to 0.6 V in size (Sivasubramani et al., VLSI Symposium 2007).", "limits": "There is no silicon channel, gate metal or fixed charge, and the layer was put at the interface by hand. The potentials have no explicit long-range electrostatics. PET-MAD's energies favour large dipoles more than r²SCAN's do, so it probably exaggerates differences between layers. The slab's free faces can set its gap. The melt's height is fixed by an assumed volume for each oxide, which the added thickness mostly repeats.", "note": "This is one small glass. Its step scatters from glass to glass by 0.6 to 1.2 V, depending on the layer, so only the mean of many is a prediction. A state's shares are as the DFT code divides it among the atoms, and another division would give other shares.", "zero_of_the_shifts": "The blank only adds HfO₂ to HfO₂, which should shift nothing, yet its vacuum step lies 0.26 ± 0.05 V from that of the stack with no layer, for an unknown cause. So the zero of these shifts is unsure by about that much, and those from the blank were mostly more negative than the measured ones.", "threshold_shift_of_all_cells_V": {"mean": -0.288, "standard_error": 0.073, "cells": 123, "mean_from_the_stack_with_no_layer": -0.022}, "r2SCAN": {"vacuum_step_hafnia_less_silica_eV": -1.187, "slab_gap_eV": 3.106, "highest_filled_state_shares": {"O": 0.93, "Si": 0.04, "Hf": 0.0, "Sn": 0.01, "Sr": 0.02}, "lowest_empty_state_shares": {"O": 0.6, "Si": 0.02, "Hf": 0.07, "Sn": 0.31, "Sr": 0.01}, "threshold_shift_V": -0.401, "largest_force_left_eV_per_angstrom": 0.094, "dopants": {"Sn": {"effective_coordination_number": 4.44, "oxygen_bond_angstrom": 2.033, "share_of_its_oxygens_on_Si": 0.4, "share_of_its_oxygens_on_Hf": 0.6}, "Sr": {"effective_coordination_number": 4.94, "oxygen_bond_angstrom": 2.548, "share_of_its_oxygens_on_Si": 0.4, "share_of_its_oxygens_on_Hf": 0.6}}, "Si_O_Si_bridges": 40, "oxygens_on_one_Si": 16, "O_O_bonds": 1}, "structure_from_the_learned_potentials": {"cell_angstrom": [10.5, 10.5, 29.0], "elements": "O Si O O Si O O O O O O O Si Si O O Si Si O O Si O O O O O O Si Si O Si Si O Si Si Si O Si O O O Si Si O O O O O Si Si O O Si Si O O O O O O Si O O O O Si O O O O Si O O O O Hf O O Hf O O O O O O O Hf O O O O O O Hf O O O O Hf O O O Hf Hf O O Hf Hf O O O O O O O O Hf O Hf O Hf Hf O Hf O Hf O Hf O Hf Hf O Hf O O Hf O Hf Hf O O Hf O Hf O O O O O Sn O Sr O O O Sn O O O Sn Sr Sn Sn Sn O O", "tags": "1110101000100111000001001001111110110001010111110001001000010100101100101222221122111122212121221122121111222111111212221222212121112121222112111111111111111111111111", "positions_angstrom": [[3.265, 7.756, 12.95], [3.069, 9.05, 11.959], [7.863, 1.05, 9.65], [10.174, 3.996, 5.091], [4.866, 4.779, 11.602], [6.128, 1.006, 5.569], [5.067, 1.924, 9.434], [4.032, 7.667, 8.192], [0.287, 7.834, 7.407], [8.171, 8.088, 7.756], [9.258, 7.075, 16.17], [9.475, 1.37, 5.482], [5.433, 10.312, 6.463], [4.049, 3.28, 9.183], [9.93, 8.629, 9.756], [10.367, 1.353, 10.546], [9.619, 8.668, 8.157], [2.504, 10.096, 6.725], [2.319, 4.42, 5.47], [2.261, 8.677, 5.923], [0.765, 8.012, 5.862], [7.082, 7.062, 9.867], [1.303, 0.606, 6.352], [10.314, 9.224, 5.252], [0.192, 6.986, 11.777], [5.412, 8.695, 6.146], [7.575, 3.194, 5.393], [3.249, 6.176, 13.375], [7.776, 6.401, 16.335], [4.814, 4.443, 10.029], [7.309, 6.6, 11.428], [8.817, 1.405, 10.984], [10.122, 4.202, 9.725], [4.936, 7.294, 6.888], [2.848, 0.859, 13.701], [9.412, 4.239, 11.222], [6.409, 2.52, 7.695], [6.594, 1.3, 8.756], [6.242, 6.45, 7.335], [2.64, 2.832, 9.872], [8.523, 5.543, 8.315], [0.654, 8.039, 10.721], [10.264, 0.127, 6.136], [8.344, 0.309, 12.076], [2.02, 5.968, 14.458], [5.865, 6.029, 11.857], [2.246, 10.36, 14.826], [3.707, 10.342, 12.704], [9.132, 2.937, 5.8], [0.816, 5.0, 5.723], [6.099, 10.469, 7.946], [1.813, 7.584, 9.644], [6.217, 2.586, 6.07], [9.75, 4.507, 8.189], [7.662, 7.919, 12.297], [9.269, 3.171, 7.404], [0.504, 5.069, 7.321], [4.152, 6.164, 6.012], [0.719, 6.55, 5.159], [3.837, 8.906, 10.523], [3.755, 4.588, 6.242], [1.726, 1.568, 12.81], [2.544, 9.824, 8.317], [3.454, 4.271, 7.806], [8.43, 2.939, 11.349], [7.463, 6.754, 8.328], [5.306, 3.592, 12.58], [8.452, 5.474, 11.543], [3.888, 0.28, 6.322], [4.923, 3.544, 5.744], [3.047, 8.497, 9.147], [9.679, 10.195, 7.599], [3.994, 2.341, 18.395], [2.772, 2.455, 21.889], [0.046, 2.446, 22.084], [4.176, 7.696, 22.379], [2.804, 0.698, 23.84], [8.056, 0.698, 23.84], [4.997, 3.464, 14.538], [6.663, 7.693, 19.662], [0.04, 5.943, 22.088], [8.05, 4.197, 23.855], [7.112, 6.014, 17.823], [9.208, 4.155, 20.275], [4.37, 6.042, 18.373], [4.744, 0.126, 16.451], [9.423, 4.193, 22.379], [2.8, 4.195, 23.85], [0.365, 0.692, 23.899], [9.195, 0.67, 16.778], [2.763, 5.941, 21.892], [9.196, 1.649, 15.676], [8.013, 5.941, 21.894], [7.989, 6.036, 19.782], [8.023, 2.457, 21.894], [0.046, 9.441, 22.08], [6.545, 2.377, 15.079], [7.754, 4.938, 15.58], [1.514, 2.446, 23.471], [8.053, 7.694, 23.844], [1.394, 0.633, 20.1], [5.611, 7.701, 23.909], [5.64, 7.75, 17.827], [0.084, 0.628, 18.44], [3.969, 4.184, 20.176], [6.715, 7.609, 16.017], [4.176, 4.197, 22.379], [6.765, 2.449, 23.476], [5.292, 9.446, 22.087], [6.54, 2.48, 17.875], [9.21, 0.832, 19.996], [8.984, 3.178, 18.024], [9.067, 7.71, 20.335], [1.531, 4.291, 20.07], [4.161, 9.234, 18.43], [0.361, 7.694, 23.904], [5.11, 4.06, 18.467], [5.616, 0.697, 23.902], [9.428, 7.692, 22.376], [5.609, 4.197, 23.908], [7.934, 9.394, 19.691], [4.182, 0.699, 22.375], [2.801, 7.694, 23.846], [6.76, 5.946, 23.479], [5.297, 2.45, 22.086], [7.799, 2.527, 19.728], [5.289, 5.949, 22.093], [2.637, 9.396, 19.797], [2.77, 9.445, 21.891], [2.767, 6.018, 19.728], [3.019, 9.471, 16.429], [1.776, 10.11, 17.888], [1.512, 9.442, 23.471], [1.495, 7.67, 19.279], [8.022, 9.444, 21.892], [2.527, 2.36, 19.816], [0.358, 4.193, 23.905], [9.433, 0.694, 22.374], [6.763, 9.446, 23.473], [3.94, 0.62, 20.194], [3.753, 7.684, 20.379], [1.509, 5.941, 23.475], [6.7, 0.761, 19.86], [5.195, 0.602, 18.437], [1.781, 5.45, 17.686], [4.035, 7.675, 16.341], [1.391, 8.016, 16.262], [1.473, 9.22, 11.625], [0.231, 3.982, 12.126], [7.889, 3.073, 16.336], [1.043, 2.455, 18.28], [0.163, 7.561, 14.045], [6.681, 4.266, 19.791], [3.342, 5.28, 12.024], [9.698, 5.983, 18.515], [1.277, 2.557, 11.222], [4.43, 5.6, 14.359], [4.451, 4.26, 16.464], [3.74, 2.022, 14.368], [0.139, 7.601, 17.722], [7.13, 10.243, 15.594], [6.818, 9.587, 11.432], [3.17, 5.871, 16.218], [0.142, 4.233, 18.671], [6.731, 9.579, 17.962], [9.59, 9.245, 18.361]]}, "structure_after_r2SCAN": {"cell_angstrom": [10.5, 10.5, 29.0], "elements": "O Si O O Si O O O O O O O Si Si O O Si Si O O Si O O O O O O Si Si O Si Si O Si Si Si O Si O O O Si Si O O O O O Si Si O O Si Si O O O O O O Si O O O O Si O O O O Si O O O O Hf O O Hf O O O O O O O Hf O O O O O O Hf O O O O Hf O O O Hf Hf O O Hf Hf O O O O O O O O Hf O Hf O Hf Hf O Hf O Hf O Hf O Hf Hf O Hf O O Hf O Hf Hf O O Hf O Hf O O O O O Sn O Sr O O O Sn O O O Sn Sr Sn Sn Sn O O", "tags": "1110101000100111000001001001111110110001010111110001001000010100101100101222221122111122212121221122121111222111111212221222212121112121222112111111111111111111111111", "positions_angstrom": [[3.268, 7.873, 12.936], [3.065, 9.142, 11.92], [7.864, 1.053, 9.648], [10.174, 3.996, 5.091], [4.807, 4.849, 11.55], [6.128, 1.006, 5.569], [5.072, 1.94, 9.434], [4.032, 7.667, 8.192], [0.287, 7.834, 7.407], [8.171, 8.088, 7.756], [9.289, 7.258, 16.09], [9.475, 1.37, 5.482], [5.433, 10.312, 6.463], [4.058, 3.298, 9.174], [9.921, 8.636, 9.755], [10.374, 1.363, 10.487], [9.619, 8.668, 8.157], [2.504, 10.096, 6.725], [2.319, 4.42, 5.47], [2.261, 8.677, 5.923], [0.765, 8.012, 5.862], [7.073, 7.065, 9.861], [1.303, 0.606, 6.352], [10.314, 9.224, 5.252], [0.203, 7.039, 11.794], [5.412, 8.695, 6.146], [7.575, 3.194, 5.393], [3.214, 6.279, 13.302], [7.81, 6.563, 16.216], [4.823, 4.486, 9.985], [7.31, 6.6, 11.417], [8.837, 1.405, 10.965], [10.121, 4.192, 9.722], [4.936, 7.294, 6.888], [2.782, 0.92, 13.658], [9.418, 4.244, 11.225], [6.409, 2.52, 7.695], [6.594, 1.3, 8.756], [6.242, 6.45, 7.335], [2.656, 2.857, 9.88], [8.523, 5.543, 8.315], [0.659, 8.069, 10.713], [10.264, 0.127, 6.136], [8.392, 0.292, 12.05], [1.982, 6.082, 14.383], [5.871, 6.032, 11.855], [2.187, 10.369, 14.74], [3.679, 10.456, 12.647], [9.132, 2.937, 5.8], [0.816, 5.0, 5.723], [6.099, 10.469, 7.946], [1.817, 7.598, 9.649], [6.217, 2.586, 6.07], [9.75, 4.507, 8.189], [7.671, 7.923, 12.275], [9.269, 3.171, 7.404], [0.504, 5.069, 7.321], [4.152, 6.164, 6.012], [0.719, 6.55, 5.159], [3.844, 8.947, 10.503], [3.755, 4.588, 6.242], [1.631, 1.587, 12.775], [2.544, 9.824, 8.317], [3.454, 4.271, 7.806], [8.45, 2.931, 11.367], [7.463, 6.754, 8.328], [5.122, 3.616, 12.52], [8.454, 5.478, 11.518], [3.888, 0.28, 6.322], [4.923, 3.544, 5.744], [3.052, 8.504, 9.142], [9.679, 10.195, 7.599], [3.984, 2.479, 18.308], [2.745, 2.594, 21.784], [0.019, 2.585, 21.979], [4.149, 7.835, 22.275], [2.777, 0.837, 23.736], [8.029, 0.837, 23.736], [4.873, 3.549, 14.483], [6.66, 7.827, 19.542], [0.013, 6.082, 21.984], [8.023, 4.336, 23.75], [7.123, 6.168, 17.693], [9.199, 4.278, 20.168], [4.364, 6.187, 18.271], [4.734, 0.249, 16.353], [9.396, 4.332, 22.275], [2.773, 4.334, 23.745], [0.338, 0.83, 23.794], [9.232, 0.781, 16.663], [2.736, 6.08, 21.787], [9.05, 1.735, 15.558], [7.986, 6.08, 21.789], [7.974, 6.178, 19.674], [7.996, 2.596, 21.789], [0.02, 9.58, 21.976], [6.492, 2.566, 14.974], [7.836, 5.102, 15.47], [1.487, 2.585, 23.367], [8.026, 7.833, 23.74], [1.373, 0.764, 20.001], [5.584, 7.84, 23.804], [5.661, 7.894, 17.7], [0.087, 0.756, 18.348], [3.954, 4.329, 20.071], [6.754, 7.771, 15.895], [4.149, 4.336, 22.274], [6.738, 2.588, 23.372], [5.265, 9.585, 21.983], [6.529, 2.624, 17.762], [9.191, 0.967, 19.885], [8.972, 3.326, 17.903], [9.053, 7.849, 20.224], [1.505, 4.422, 19.983], [4.166, 9.352, 18.33], [0.334, 7.833, 23.799], [5.088, 4.204, 18.37], [5.589, 0.836, 23.797], [9.401, 7.831, 22.272], [5.582, 4.336, 23.803], [7.931, 9.538, 19.586], [4.155, 0.838, 22.271], [2.774, 7.833, 23.742], [6.733, 6.085, 23.375], [5.27, 2.589, 21.982], [7.791, 2.669, 19.618], [5.262, 6.088, 21.988], [2.633, 9.522, 19.7], [2.743, 9.584, 21.786], [2.76, 6.15, 19.634], [3.034, 9.574, 16.359], [1.783, 10.237, 17.796], [1.486, 9.58, 23.367], [1.477, 7.8, 19.203], [7.995, 9.583, 21.787], [2.505, 2.492, 19.716], [0.332, 4.332, 23.801], [9.406, 0.832, 22.269], [6.736, 9.585, 23.369], [3.918, 0.748, 20.087], [3.739, 7.818, 20.274], [1.482, 6.08, 23.371], [6.677, 0.914, 19.758], [5.182, 0.74, 18.345], [1.778, 5.559, 17.616], [4.075, 7.794, 16.218], [1.463, 8.06, 16.251], [1.467, 9.28, 11.583], [0.247, 4.002, 12.114], [7.855, 3.244, 16.226], [1.029, 2.586, 18.185], [0.241, 7.821, 14.006], [6.673, 4.411, 19.669], [3.3, 5.429, 11.924], [9.692, 6.112, 18.427], [1.26, 2.581, 11.173], [4.387, 5.685, 14.275], [4.36, 4.386, 16.384], [3.614, 2.095, 14.374], [0.129, 7.732, 17.662], [7.113, 10.444, 15.503], [6.855, 9.586, 11.41], [3.121, 6.03, 16.14], [0.129, 4.36, 18.571], [6.732, 9.727, 17.862], [9.602, 9.383, 18.27]]}, "run_times": ["melt and quench of 2 cells with the learned potential PET-MAD, 64 runs (166 atoms): 2,169 to 5,450 s each on 4 vCPUs (AMD EPYC, Intel Xeon).", "r²SCAN relaxation, 127 runs (166 atoms): 110 to 1,096 s each on 16 vCPUs (AMD EPYC, Intel Xeon).", "HSE06 single point, 4 runs (166 atoms): 696 to 1,161 s each on 16 vCPUs (Intel Xeon)."]}